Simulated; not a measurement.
{"formula": "K2MoOCl5", "space_group": "Pnma", "property": "surface energy and band edges", "of": {"face": "(1 0 0)", "termination": "half a plane of Cl, with Cl at 0.34 Å beneath it as cut"}, "method": {"name": "r²SCAN+rVV10 on a slab, with HSE06 for the band edges that are marked so", "program": "dft", "known_error": "Magnets with a gap are untested, and on ten faces of other crystals ionisation energies were on average 0.8 eV too low in r²SCAN and 0.4 eV off in HSE06, and up to 1.7 and 1.1 too low."}, "notes": ["The slab was started in the crystal's magnetic order, and no other was tried at the face.", "The band edges are the crystal's own, and leave out the face's states in the gap.", "The moments are sizes, for each element's outermost atoms, however deep those lie. Each is within a sphere whose radius is about 0.4 of its atom's shortest bond, so a change in that bond at the face changes the value by that alone.", "The cut leaves half of one plane on each side, and a face that ends in a whole plane can have very different values.", "The cut breaks 18.1 K–Cl (3.22 to 3.44 Å) bonds per nm², for the two new faces together.", "The slab's atoms weren't shaken in DFT, so any distortion that orders the orbitals at the face may have been missed. In our tests with a U on six faces whose ions have a choice of orbitals, shaking lowered two surface energies, by 12 and 23%.", "The slab is bare and stoichiometric. A learned potential (PET-OMat) chose its cut and starting positions, from which r²SCAN+rVV10 relaxed it, with its middle held. A reconstruction may have been missed.", "The remaining notes are on the crystal's structure and ground state.", "Without a U, the gap in r²SCAN+rVV10 of a compound with moments on an open d shell can be several times too narrow.", "r²SCAN+rVV10 can choose the wrong magnetic order, or give one to a crystal that really has none."], "values": {"surface_energy_J_per_m2": 0.25, "ionisation_energy_eV": 6.64, "electron_affinity_eV": 4.78, "ionisation_energy_hse06_eV": 7.49, "electron_affinity_hse06_eV": 4.43, "gap_at_face_eV": 1.6, "filled_surface_states_above_valence_top_eV": 0.26, "tensile_surface_stress_averaged_over_directions_N_per_m": 0.0, "outer_atoms_move_out_from_slab_middle_A": {"Cl": -0.16}, "moment_within_spheres_of_topmost_atoms_μB": {"Mo": 0.39}, "their_moment_within_spheres_in_the_crystal_μB": {"Mo": 0.38}}, "structure": {"cell": {"a": 13.176, "b": 9.79, "c": 6.764}, "sites": [["K", "8d", 0.143, 0.0017, 0.1768], ["Mo", "4c", 0.4052, 0.25, 0.1742], ["O", "4c", 0.5031, 0.25, 0.019], ["Cl", "4c", 0.249, 0.25, 0.4104], ["Cl", "4c", 0.2751, 0.25, 0.926], ["Cl", "4c", 0.5002, 0.25, 0.4786], ["Cl", "8d", 0.1071, 0.5058, 0.6948]], "relaxed_in": "r²SCAN+rVV10", "starting_structure": "a measured one from the Crystallography Open Database", "slab": {"atoms": 72, "thickness_A": 26.4, "surface_cell": {"a": 6.76, "b": 9.79, "gamma": 90.0}}}, "ground_state": {"method": "r²SCAN+rVV10", "program": "dft", "energy_above_hull_meV_per_atom": 0, "magnetic_order": "antiferromagnetic"}, "notes_on_the_results": {"notes": ["In r²SCAN+U+rVV10 (U = 2.7 eV on Mo) the crystal has a gap of 2.89 eV. Here it's relaxed and cut without the U, since our slabs can't be started from the orbitals that it fills with one. The slab's d or f electrons may still have settled in other orbitals than the crystal's, which isn't checked directly.", "Another cut of this face gives 0.19 J/m²."]}, "run_times": {"this_property": ["The learned potential PET-OMat, first guess at the structure, which DFT may not use (36 atoms): 16 s on 4 vCPUs (AMD EPYC).", "The learned potential PET-OMat, screening and relaxations of candidate slabs, 4 runs: from 95 s (at most 96 atoms, 1 face) to 10 min (at most 200 atoms, 7 faces) on 16 vCPUs (AMD EPYC), summing to 20 min.", "r²SCAN+rVV10 relaxation in a fixed cell, 6 runs (spin-polarised, cell with vacuum): from 8.8 min (36 atoms, 6 k-points, 6 steps) to 40 min (72 atoms, 4 k-points, 10 steps) on 16 vCPUs, summing to 2.2 h.", "r²SCAN+rVV10 relaxation in a fixed cell, 2 runs (108 atoms, 4 k-points, spin-polarised, cell with vacuum): 9.2 min (3 steps) and 20 min (7 steps) on 32 vCPUs (AMD EPYC).", "r²SCAN+rVV10 single point, 13 runs (spin-polarised): from 73 s (36 atoms, 18 k-points) to 7.7 min (72 atoms, 9 k-points, cell with vacuum) on 16 vCPUs, summing to 48 min.", "r²SCAN+rVV10 single point, 2 runs (108 atoms, spin-polarised, cell with vacuum): 6.6 min (4 k-points) and 13 min (6 k-points) on 32 vCPUs (AMD EPYC).", "r²SCAN+rVV10 single point with band energies, 2 runs (108 atoms, bands at 12 k-points, spin-polarised, cell with vacuum): 26 min (4 k-points) and 28 min (6 k-points) on 32 vCPUs (AMD EPYC).", "r²SCAN+rVV10 single point with band energies, 3 runs (spin-polarised): from 78 s (36 atoms, 12 k-points, bands at 1 k-point) to 17 min (72 atoms, 9 k-points, bands at 14 k-points, cell with vacuum) on 16 vCPUs (AMD EPYC), summing to 34 min.", "HSE06 single point with band energies (36 atoms, 12 k-points, bands at 2 k-points, spin-polarised): 11 min on 32 vCPUs (AMD EPYC).", "HSE06 single point, 2 runs (72 atoms, 2 k-points, spin-polarised, cell with vacuum): 23 to 54 min each on 32 vCPUs.", "HSE06 single point, 2 runs (36 atoms, 4 k-points, spin-polarised, cell with vacuum): 31 to 32 min each on 16 vCPUs (Intel Xeon).", "Together these used 181 vCPU-hours.", "These runs were for 4 cuts of its faces together."]}}